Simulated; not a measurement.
{"reaction": "InCl2(acac) → InCl2 + acac", "what": "Loss of acac from (acetylacetonato)dichloroindium as a radical, in the gas", "ligands": {"acac": "acetylacetonato"}, "about": "Each species is calculated as one uncharged molecule in vacuum, in its lowest form found, whatever its form in a real solid, liquid or vapour. Molecules are chosen to fill series, and some have never been made.", "series": ["Loss of acac from MCl2(acac) as a radical, in the gas", "Loss of X from InCl2X as a radical, in the gas", "Loss of acac from In(acac)Z2 as a radical, in the gas"], "method": {"program": "The DFT code, in Gaussian basis sets, with all electrons and scalar relativity (X2C).", "structures": "Shapes, conformers and spins were searched with the learned potential OrbMol-v2. The lowest few of each spin were then relaxed in PBE0-D3(BJ), which also gave the harmonic vibrations. That used x2c-TZVPPall on C and H, and the energies' basis on other atoms.", "energies": "Single points on those structures, each with a search for lower electronic states, in x2c-TZVPPall (quadruple zeta from K on) with added diffuse functions, and with no counterpoise correction. Open shells are unrestricted, and so is a singlet where that lowers it. Each species has the spin that is lowest in ωB97M-V, which is the main method. ωB97M(2) is a double hybrid.", "CCSD(T)": "On restricted Hartree–Fock orbitals, in x2c-TZVPPall, plus MP2's change on going to x2c-QZVPPall with added diffuse functions. Hf to Hg instead have cc-pwCVTZ-PP and cc-pwCVQZ-PP, with core potentials. The valence is correlated, with any shells just under it, and the rest is frozen. It isn't extrapolated to a complete basis.", "thermal_terms": "An ideal gas at 1 bar, of rigid rotors with PBE0-D3(BJ)'s unscaled harmonic vibrations. The entropy of modes under about 100 cm⁻¹ is damped by Grimme's formula. Only one conformer counts, so entropies and free energies of floppy molecules are rough. All the methods share these terms, and the spin–orbit shift.", "charges_and_bond_orders": "Intrinsic charges and spin populations come from the DFT code's own form of intrinsic atomic orbitals, and bond orders are Wiberg–Mayer indices in similar orbitals.", "spin_orbit_coupling": "Its shift is that of self-consistent two-component PBE0, in a triple-zeta basis with spin–orbit core potentials on heavy atoms. A light degenerate radical has its first-order lowering instead, and a free F, Cl or Br atom has its hydride's shift plus that lowering (an atom's from the DFT code's built-in PBE atom)."}, "check_against_measurements": "This reaction counts as unchecked, as the check had too few cases like it. On 36 measured main-group bond enthalpies (nearly all to H, halogens or alkyls, and none of them to Ga or In), ωB97M-V is off by a mean of 10 kJ/mol (3.1%), and passes the marks that were set beforehand.", "check_of_the_search": "Of 139 random reactions that were searched again, with 2.5 times the effort and other random starts, 0 of 263 species and 2 of 32 saddles came out over 4 kJ/mol lower. The largest fall in a barrier was 41 kJ/mol (13%). The reaction enthalpies moved by a mean of 0.1 kJ/mol (0.04%). That leaves out 1 whose repeat hadn't ended.", "products_less_reactants": {"enthalpy_at_298_K_kJ_per_mol": {"ωB97M-V": 365.2, "PBE0-D3(BJ)": 350.1, "r²SCAN-D4": 352.0, "ωB97M(2)": 373.2, "CCSD(T)": 365.4}, "agreement": "The 5 values agree on its sign. They span 23 kJ/mol, or 6% of ωB97M-V's.", "its_parts_kJ_per_mol": {"ωB97M-V electronic energy": 376.1, "spin–orbit shift": -0.1, "PBE0-D3(BJ) zero-point energy": -11.8, "heating to 298 K": 1.1}, "PBE0-D3(BJ)_entropy_at_298_K_J_per_mol_K": 209, "ωB97M-V_Gibbs_energy_at_1_bar_kJ_per_mol": {"298 K": 303, "500 K": 259, "700 K": 215}, "D3(BJ)_dispersion's_part_of_PBE0's_value_kJ_per_mol": 11.9}, "the_broken_bond_in_PBE0-D3(BJ)": {"ligand": "acac", "binds": "by 2 of its 2 possible donor atoms", "distances_Å": {"In–O": [2.092, 2.092]}, "sum_of_those_bonds'_orders": 0.9, "ligand's_intrinsic_charge_e": -0.38, "ligand's_Bader_charge_e": -0.62, "electronic_energy_to_part_the_unrelaxed_fragments_kJ_per_mol": 425, "their_relaxation_afterwards_kJ_per_mol": {"the rest": -2, "the ligand": -64}}, "ceilings_on_the_rate": {"method": "A rough ceiling, as no path was searched: the equilibrium constant, times the rate at which the two products would rejoin if every collision of hard spheres 5 Å across did so, and at most kT/h. A barrier to rejoining, a change of spin or the need to line up makes the real rate lower, perhaps by powers of ten. It's the forward rate alone, in the high-pressure limit, so a small molecule at a reactor's pressure can be far slower, and a surface far faster. The rates aren't checked against measurements, and an error of 10 kJ/mol changes one 8-fold at 300 °C. The methods share their entropies, whose error can be tenfold too, and isn't in the spread.", "200 °C": {"log10_of_the_rate_per_s": {"ωB97M-V": -19.5, "PBE0-D3(BJ)": -17.9, "r²SCAN-D4": -18.1, "ωB97M(2)": -20.4, "CCSD(T)": -19.6}, "spread_across_methods_in_powers_of_ten": 2.6, "in_ωB97M-V": {"set_by": "the products' parting", "ΔH_kJ_per_mol": 364, "log10_of_the_prefactor_of_exp(−ΔH/RT)_per_s": 20.6}}, "300 °C": {"log10_of_the_rate_per_s": {"ωB97M-V": -12.5, "PBE0-D3(BJ)": -11.1, "r²SCAN-D4": -11.3, "ωB97M(2)": -13.2, "CCSD(T)": -12.5}, "spread_across_methods_in_powers_of_ten": 2.1, "in_ωB97M-V": {"set_by": "the products' parting", "ΔH_kJ_per_mol": 363, "log10_of_the_prefactor_of_exp(−ΔH/RT)_per_s": 20.6}}, "400 °C": {"log10_of_the_rate_per_s": {"ωB97M-V": -7.5, "PBE0-D3(BJ)": -6.4, "r²SCAN-D4": -6.5, "ωB97M(2)": -8.2, "CCSD(T)": -7.6}, "spread_across_methods_in_powers_of_ten": 1.8, "in_ωB97M-V": {"set_by": "the products' parting", "ΔH_kJ_per_mol": 361, "log10_of_the_prefactor_of_exp(−ΔH/RT)_per_s": 20.5}}}, "species": [{"species": "InCl2(acac)", "name": "(acetylacetonato)dichloroindium", "formula": "C5H7Cl2InO2", "spin": "singlet", "starts_relaxed": {"by the learned potential": 24, "by DFT, until clearly higher": 1}, "in_PBE0-D3(BJ)": {"bonds_to_the_centre": [{"ligand": "Cl", "count": 2, "distances_Å": {"In–Cl": 2.311}, "bond_order": 0.89, "relaxed_force_constant_N_per_m": 215, "ligand's_intrinsic_charge_e": -0.39}, {"ligand": "acac", "count": 1, "binds": "by 2 of its 2 possible donor atoms", "distances_Å": {"In–O": [2.092, 2.092]}, "sum_of_those_bonds'_orders": 0.9, "ligand's_intrinsic_charge_e": -0.38}], "angles_degrees": {"Cl–In–Cl": [122], "Cl–In–O": [110], "O–In–O": [89]}, "centre's_charge_e": {"intrinsic": 1.16, "Bader": 1.81}, "dipole_moment_D": 6.13, "highest_filled_level_eV": -7.66, "orbital_gap_eV": 5.48, "zero_point_energy_kJ_per_mol": 302.0, "entropy_at_298_K_J_per_mol_K": 476, "strongest_harmonic_infrared_bands_[cm⁻¹,km/mol]": [[386, 73], [1435, 276], [1473, 81], [1580, 493], [1642, 646]], "atoms_Å": "In 0.000 0.000 0.000; Cl -2.270 0.145 -0.408; Cl 1.240 1.801 0.750; C 2.147 -2.461 -2.893; C 1.517 -2.057 -1.600; O 0.965 -0.909 -1.618; C 1.577 -2.928 -0.509; C 1.050 -2.720 0.768; C 1.221 -3.779 1.810; O 0.416 -1.689 1.163; H 1.391 -2.434 -3.679; H 2.910 -1.727 -3.158; H 2.595 -3.451 -2.848; H 2.087 -3.866 -0.671; H 1.769 -3.357 2.655; H 1.747 -4.653 1.435; H 0.237 -4.072 2.182"}}, {"species": "InCl2", "name": "indium dichloride", "formula": "Cl2In", "spin": "doublet", "⟨S²⟩_in_ωB97M-V": 0.755, "starts_relaxed": {"by the learned potential": 8, "by DFT, until clearly higher": 3}, "in_PBE0-D3(BJ)": {"bonds_to_the_centre": [{"ligand": "Cl", "count": 2, "distances_Å": {"In–Cl": 2.352}, "bond_order": 0.95, "relaxed_force_constant_N_per_m": 178, "ligand's_intrinsic_charge_e": -0.36}], "angles_degrees": {"Cl–In–Cl": [119]}, "centre's_charge_e": {"intrinsic": 0.72, "Bader": 1.12}, "centre's_intrinsic_spin_population": 0.67, "dipole_moment_D": 2.57, "highest_filled_level_eV": -7.11, "orbital_gap_eV": 2.65, "zero_point_energy_kJ_per_mol": 4.5, "entropy_at_298_K_J_per_mol_K": 312, "strongest_harmonic_infrared_bands_[cm⁻¹,km/mol]": [[320, 19], [349, 82]], "atoms_Å": "In 0.000 0.000 0.000; Cl -2.211 -0.617 0.513; Cl 1.285 -1.389 -1.397"}}, {"species": "acac", "name": "the neutral radical of the acetylacetonato ligand", "formula": "C5H7O2", "smiles": "CC(=O)C=C(C)[O]", "spin": "doublet", "⟨S²⟩_in_ωB97M-V": 0.77}], "run_times": ["search over shapes, conformers and spins, with the learned potential OrbMol-v2, 3 runs (3 to 17 atoms): 12 to 107 s each on 4 vCPUs (AMD EPYC).", "PBE0-D3(BJ) relaxations and vibrations, in the DFT code (17 atoms): 273 s on 8 vCPUs (AMD EPYC).", "single points in four functionals, with PBE0's charges and bond orders, in the DFT code (17 atoms): 160 s on 8 vCPUs (AMD EPYC).", "PBE0-D3(BJ) relaxations and vibrations, in the DFT code, 2 runs (3 to 14 atoms): 62 to 102 s each on 4 vCPUs (AMD EPYC).", "single points in four functionals, with PBE0's charges and bond orders, in the DFT code, 2 runs (3 to 14 atoms): 43 to 60 s each on 4 vCPUs (AMD EPYC).", "PBE0 single points without and with spin–orbit coupling, in the DFT code (17 atoms): 19 s on 8 vCPUs (AMD EPYC).", "CCSD(T) in a triple-zeta basis, and MP2 in a quadruple-zeta one, in the DFT code (17 atoms): 369 s on 32 vCPUs (AMD EPYC).", "PBE0 single points without and with spin–orbit coupling, in the DFT code, 2 runs (3 to 14 atoms): 23 to 97 s each on 4 vCPUs (AMD EPYC).", "CCSD(T) in a triple-zeta basis, and MP2 in a quadruple-zeta one, in the DFT code (3 atoms): 14 s on 8 vCPUs (AMD EPYC).", "CCSD(T) in a triple-zeta basis, and MP2 in a quadruple-zeta one, in the DFT code (14 atoms): 330 s on 16 vCPUs (AMD EPYC).", "PBE0-D3(BJ) single points of the two unrelaxed fragments, in the DFT code (14 atoms): 12 s on 8 vCPUs (AMD EPYC)."]}